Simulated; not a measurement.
{"formula": "TlBiCdCl6", "space_group": "P-31c", "property": "refractive index and optical absorption", "method": {"name": "r²SCAN with spin–orbit coupling, by independent particles, with the shift that would give HSE06's gap without the coupling, and without excitons, local fields or phonons", "program": "dft", "known_error": "In our tests it missed 15 measured gaps of compounds of Tl, Pb or Bi by 0.4 eV on average, mostly too low, and eight refractive indices were 4% too high."}, "notes": ["Each transition is smeared by 0.1 eV, which limits how well an onset is placed.", "In our tests on five halides of Tl or Pb, HSE06's gap with the coupling was 0.4 to 1.0 eV narrower than the measured one.", "The remaining notes are on the crystal's structure and ground state.", "Without spin–orbit coupling, the gap in r²SCAN+rVV10 of a compound of Pb, Bi or Po can be far wider than the real one, as it is in PbTe and Bi₂Te₃.", "With spin–orbit coupling a gap in r²SCAN+rVV10 is usually too narrow, so it needn't be nearer the real one than the gap without."], "values": {"refractive_index_at_long_wavelengths": 1.99, "electronic_permittivity": 3.94, "refractive_index_at_589_nm": 2.08, "refractive_index_at_589_nm_by_polarisation": {"across c": 2.08, "along c": 2.07}, "birefringence_at_long_wavelengths": 0.018, "birefringence_at_589_nm": 0.018, "abbe_number": 13, "onset_of_direct_absorption_at_1_per_μm_eV": 3.22, "onset_above_band_gap_eV": 0.01, "onset_of_direct_absorption_at_10_per_μm_eV": 3.6, "direct_absorption_at_589_nm_per_μm": 0, "efficiency_of_an_ideal_solar_cell_0.5_μm_thick_by_direct_absorption_percent": 2.6}, "structure": {"cell": {"a": 6.959, "c": 13.287}, "sites": [["Tl", "2b", 0, 0, 0], ["Bi", "2c", "1/3", "2/3", 0.25], ["Cd", "2d", "2/3", "1/3", 0.25], ["Cl", "12i", 0.0096, 0.3785, 0.6343]], "relaxed_in": "r²SCAN+rVV10", "starting_structure": "a calculated one from the Alexandria database"}, "ground_state": {"method": "r²SCAN+rVV10", "program": "dft", "energy_above_hull_meV_per_atom": 31, "magnetic_order": "none"}, "notes_on_the_results": {"notes": ["Every transition is moved up by 0.46 eV, which without the coupling would make the least direct gap 4.32 eV, as in HSE06. The coupling narrows r²SCAN's least direct gap by 1.11 eV, to 2.75 eV, which the shift makes 3.21 eV. It narrows r²SCAN's band gap by 1.11 eV, and the same change turns the 4.32 eV in HSE06 into 3.21 eV.", "The polarisations' onsets lie close together: their spread, from where one reaches 1 per μm to where all do, is 0.02 eV.", "Up to 10 eV, the mean ε₂, smoothed by 0.1 eV, has peaks of 2.8 at 3.9 eV, 4.3 at 5.2 eV, 4.3 at 6.0 eV and 4.9 at 7.1 eV.", "Without the coupling, by the same functional and shift, absorption would reach 1 per μm at 4.37 eV, which is 0.05 eV above its band gap of 4.32 eV; the spread between polarisations would be 0.15 eV; the index at 589 nm would be 2.01; the Abbe number would be 20.1; a film's efficiency would be 0.0%."]}, "run_times": {"this_property": ["r²SCAN single point, 2 runs (18 atoms): 14 s (32 k-points) and 17 s (75 k-points) on 4 vCPUs (Intel Xeon).", "r²SCAN single point with band energies, 3 runs (18 atoms, 32 k-points): from 6 s to 10 s (both of those: bands at 24 k-points) on 16 vCPUs (AMD EPYC), summing to 23 s.", "HSE06 single point with band energies (18 atoms, 12 k-points, bands at 5 k-points): 22 s on 16 vCPUs (AMD EPYC).", "r²SCAN+SOC single point with band energies (18 atoms, 32 k-points, with a search for the band edges over many further k-points): 13 s on 16 vCPUs (AMD EPYC).", "r²SCAN+SOC single point with independent-particle optics (18 atoms, 48 k-points, 1,296-point k-mesh for the optics, 374 bands): 8.2 min on 16 vCPUs (AMD EPYC).", "r²SCAN single point with independent-particle optics (18 atoms, 48 k-points, 1,296-point k-mesh for the optics, 187 bands): 46 s on 16 vCPUs (AMD EPYC).", "r²SCAN single point with independent-particle optics (18 atoms, 48 k-points, 187 bands, k·p interpolation between the k-points): 2.3 min on 4 vCPUs (Intel Xeon).", "Together these used 2.8 vCPU-hours."]}}